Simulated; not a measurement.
{"formula": "InAl2Cl8", "space_group": "C2/m", "property": "relaxed structure and formation energy", "method": {"name": "r²SCAN+rVV10", "program": "dft", "known_error": "On crystals of molecules or chains in our tests, it missed measured formation enthalpies by 0.07 eV per atom and volumes by 3% on average. Its competing phases and elements may have used any of our builds. Put on one zero, their energies agreed within 0.13 meV per atom in nine of ten, but about one magnetic run in fifty ended in another state."}, "notes": ["The hull is built from a list of measured and predicted phases of these elements, in the same method. Most of those were relaxed by a learned potential and then loosely by DFT, which in a few left the potential's cell as it was.", "A label such as Cl1 counts that element's sites, in the structure's order.", "The formation energy is relative to fcc In, fcc Al and Cl₂ molecules.", "Our list of phases has no other structure of this formula, so none was compared.", "Its gap is called direct or indirect in the zone of the magnetic cell, which is twice as large as the crystal's primitive cell and folds its bands.", "r²SCAN+rVV10 can choose the wrong magnetic order, or give one to a crystal that really has none."], "caution": "Some of these results are doubtful; see the notes after them.", "values": {"formation_energy_eV_per_atom": -1.615, "energy_above_hull_meV_per_atom": 102, "cohesive_energy_eV_per_atom": 3.49, "band_gap_eV": 0.6, "gap_is_direct": false, "least_direct_gap_eV": 0.65, "density_g_per_cm3": 2.48, "volume_Å3_per_atom": 27.54, "magnetic_order": "antiferromagnetic", "kind_of_order_is_decided_in_this_method": true, "net_moment_μB_per_formula_unit": 0.0, "dimensions_of_bonding": 1, "is_polar": false, "nearest_neighbours_Å": {"Al–Cl": 2.1, "In–Cl": 2.76}, "neighbours": {"In": "6 Cl (2 at 2.76 and 4 at 2.78 Å) [InCl₆ octahedron, angles 75 to 105°]", "Al": "4 Cl (1 at 2.10 and 3 at 2.17 Å) [AlCl₄ tetrahedron, angles 102 to 114°]", "Cl1": "1 Al at 2.17 Å and 1 In at 2.76 Å (Al–Cl–In 127°)", "Cl2": "1 Al at 2.10 Å", "Cl3": "1 Al at 2.17 Å and 1 In at 2.78 Å (Al–Cl–In 90°)"}, "shortest_distances_of_other_pairs_Å": {"In–Al": 3.54}, "lowest_mixture_of_other_formulas": [{"formula": "AlCl3", "space_group": "C2/m", "share_of_atoms": 0.545, "formation_energy_eV_per_atom": -1.856, "structure_is_from": "the Materials Project"}, {"formula": "InAlCl4", "space_group": "Pnma", "share_of_atoms": 0.273, "formation_energy_eV_per_atom": -1.608, "structure_is_from": "the Materials Project"}, {"formula": "InCl3", "space_group": "C2/m", "share_of_atoms": 0.182, "formation_energy_eV_per_atom": -1.461, "structure_is_by_analogy": true}], "energy_above_that_mixture_meV_per_atom": 102}, "structure": {"cell": {"a": 12.873, "b": 7.592, "c": 6.265, "beta": 98.2}, "sites": [["In", "2a", 0, 0, 0], ["Al", "4i", 0.1904, 0, 0.6452], ["Cl", "4i", 0.1803, 0, 0.2962], ["Cl", "4i", 0.3504, 0, 0.7723], ["Cl", "8j", 0.1034, 0.2227, 0.7467]], "relaxed_in": "r²SCAN+rVV10", "before_relaxation": {"source": "a calculated one from the Alexandria database", "space_group": "C2/m", "cell": {"a": 13.131, "b": 9.154, "c": 6.352, "beta": 98.06}, "sites": [["In", "2a", 0, 0, 0], ["Al", "4i", 0.1934, 0, 0.6537], ["Cl", "4i", 0.1802, 0, 0.3069], ["Cl", "4i", 0.3504, 0, 0.7798], ["Cl", "8j", 0.1086, 0.1869, 0.7581]]}}, "notes_on_the_results": {"notes": ["DFT reaches this structure both by itself and after a learned potential has taken the relaxation's first steps. No distortion of lower symmetry was looked for, except any that an order of spins or orbitals brings, so the crystal may be unstable against one.", "Through its 6 Cl, In shares edges with 2 Al, and corners with 2 Al. Through its 4 Cl, Al shares an edge with 1 In, and a corner with 1 In.", "The strongest bonds, judged by their lengths, form chains, and the shortest contact between those is Cl–Cl at 3.53 Å.", "At its size, the gap in r²SCAN+rVV10 is typically 20 to 40% too narrow, by our tests, and can be under half the real one."]}, "run_times": {"relaxation_and_ground_state": ["The learned potential PET-MAD, first guess at the structure, which DFT may not use (11 atoms): 16 s on 4 vCPUs (AMD EPYC).", "r²SCAN+rVV10 single point, 3 runs (11 atoms): from 13 s (72 k-points, light settings) to 19 s (30 k-points, spin-polarised) on 4 vCPUs (Intel Xeon), summing to 50 s.", "r²SCAN+rVV10 single point, 13 runs (spin-polarised, light settings): from 6 s (22 atoms, 32 k-points) to 23 s (22 atoms, 40 k-points) on 16 vCPUs, summing to 2.6 min.", "r²SCAN+rVV10 relaxation, 6 runs (spin-polarised): from 8 s (11 atoms, 30 k-points, 2 steps) to 75 s (22 atoms, 72 k-points, 5 steps) on 16 vCPUs (Intel Xeon), summing to 2.5 min.", "r²SCAN+rVV10 single point with band energies, 3 runs (22 atoms, 72 k-points, spin-polarised): from 26 s (bands at 10 k-points) to 44 s (bands at 92 k-points) on 16 vCPUs (Intel Xeon), summing to 1.8 min.", "Together these used 1.9 vCPU-hours."]}}